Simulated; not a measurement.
{"formula": "Sr2GaNbO6", "space_group": "I4/m", "property": "band gap under pressure", "method": {"name": "r²SCAN, from cells of slightly less and more volume with the shape and atoms relaxed, at 0 K", "program": "dft", "known_error": "In our tests of r²SCAN on nine mostly stiff crystals without moments, the gap's dE/d ln V was on average 1.0 eV from the measured one and its dE/dP 7 meV per GPa, though a soft crystal's error per GPa can be many times that."}, "notes": ["The remaining notes are on the crystal's structure and ground state.", "In a wide-gap oxide of Ti, V, Nb, Ta, Mo or W, the gap in r²SCAN is typically 0 to 15% below the measured edge of absorption, by our tests."], "caution": "Some of these results are doubtful; see the notes after them.", "values": {"gap_slope_with_pressure_meV_per_GPa": 18.8, "gap_slope_with_log_volume_eV": -3.33, "least_direct_gap_slope_with_log_volume_eV": -3.33, "hydrostatic_bulk_modulus_GPa": 177}, "structure": {"cell": {"a": 5.562, "c": 7.928}, "sites": [["Sr", "4d", 0, 0.5, 0.25], ["Ga", "2a", 0, 0, 0], ["Nb", "2b", 0, 0, 0.5], ["O", "4e", 0, 0, 0.2501], ["O", "8h", 0.2219, 0.2778, 0]], "relaxed_in": "r²SCAN", "starting_structure": "a calculated one from the Materials Cloud three-dimensional crystals database, as copied in the data set Massive Atomic Diversity"}, "ground_state": {"method": "r²SCAN", "program": "dft", "energy_above_hull_meV_per_atom": 0, "band_gap_eV": 3.9, "magnetic_order": "none"}, "notes_on_the_results": {"notes": ["With 2% less and more volume (steps of 0.02 in ln V), and the shape and atoms relaxed, the pressure changes by +3.69 and −3.38 GPa, which is a bulk modulus of 177 GPa. Each 1% of volume changes a by 0.35% and c by 0.29%.", "The r²SCAN gap changes by +68 meV when squeezed and by −65 meV when stretched, so dE/d ln V is −3.33 eV and dE/dP is 18.8 meV per GPa.", "The gap stays direct, so the least direct gap has nearly the same slope.", "Its elastic constants didn't settle whether the structure is mechanically stable, and these results are for it with its symmetry kept."]}, "run_times": {"this_property": ["r²SCAN relaxation in a fixed cell, 5 runs (10 atoms, 300 k-points): from 9 s (1 step) to 18 s (5 steps) on 16 vCPUs (AMD EPYC), summing to 61 s.", "r²SCAN single point with band energies, 3 runs (10 atoms, 4×4×4 k-mesh): from 7 s (bands at 35 k-points) to 7 s (bands at 44 k-points) on 4 vCPUs (AMD EPYC), summing to 21 s.", "Together these used 18 vCPU-minutes."]}}